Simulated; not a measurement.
{"formula": "TcHBrCl6", "space_group": "P1", "property": "electric field gradients and quadrupole couplings", "method": {"name": "r²SCAN+rVV10", "program": "dft", "known_error": "In our tests on 74 crystals, none a known magnet or with a U, 83 quadrupole couplings lay typically 10% from the measured ones, but small ones can be far off, and in four salts with nearly degenerate d orbitals Fe's Mössbauer splittings were mostly 1.6 to 3 times too large."}, "notes": ["The gradients are for atoms at rest. Vzz is the tensor's principal value of largest size. A coupling is the size of eQVzz/h, for the isotope's tabulated quadrupole moment Q (Stone, IAEA, INDC(NDS)-0833, 2021). A site's number counts its element's sites in the structure's order.", "The gradients are those of the magnetic state, whose order, uneven filling of the orbitals or slight distortion can give a site a gradient or an asymmetry that the structure's symmetry forbids. Where it makes a site's atoms differ, the largest is given. An NQR line leaves out the hyperfine field of that order, which would split it.", "Our tests had no ²H.", "The remaining notes are on the crystal's structure and ground state.", "Without a U, the gap in r²SCAN+rVV10 of a compound with moments on an open d shell can be several times too narrow.", "r²SCAN+rVV10 can choose the wrong magnetic order, or give one to a crystal that really has none."], "caution": "Some of these results are doubtful; see the notes after them.", "values": {"sites": {"Tc": {"Vzz_1e21_V_per_m2": 6.4, "asymmetry": 0.05, "isotope": "99Tc", "quadrupole_coupling_size_MHz": 20.0, "highest_NQR_line_MHz": 3.33}, "H": {"Vzz_1e21_V_per_m2": 1.05, "asymmetry": 0.16, "isotope": "2H", "quadrupole_coupling_size_MHz": 0.073, "highest_NQR_line_MHz": 0.057}, "Br": {"Vzz_1e21_V_per_m2": 128, "asymmetry": 0.01, "isotope": "79Br", "quadrupole_coupling_size_MHz": 953, "highest_NQR_line_MHz": 476}, "Cl1": {"Vzz_1e21_V_per_m2": 15.9, "asymmetry": 0.16, "Vzz_axis": "towards a neighbouring Tc", "isotope": "35Cl", "quadrupole_coupling_size_MHz": 31.3, "highest_NQR_line_MHz": 15.7}, "Cl2": {"Vzz_1e21_V_per_m2": 15.9, "asymmetry": 0.15, "Vzz_axis": "towards a neighbouring Tc", "isotope": "35Cl", "quadrupole_coupling_size_MHz": 31.4, "highest_NQR_line_MHz": 15.7}, "Cl3": {"Vzz_1e21_V_per_m2": 14.5, "asymmetry": 0.83, "Vzz_axis": "at 73° to the line to its nearest atom, an H", "isotope": "35Cl", "quadrupole_coupling_size_MHz": 28.7, "highest_NQR_line_MHz": 16.0}, "Cl4": {"Vzz_1e21_V_per_m2": -19.5, "asymmetry": 0.85, "Vzz_axis": "at 90° to the line to its nearest atom, an H", "isotope": "35Cl", "quadrupole_coupling_size_MHz": 38.5, "highest_NQR_line_MHz": 21.4}, "Cl5": {"Vzz_1e21_V_per_m2": 20.2, "asymmetry": 0.94, "Vzz_axis": "at 14° to its shortest bond (to Br)", "isotope": "35Cl", "quadrupole_coupling_size_MHz": 39.9, "highest_NQR_line_MHz": 22.7}, "Cl6": {"Vzz_1e21_V_per_m2": 20.1, "asymmetry": 0.94, "Vzz_axis": "at 13° to its shortest bond (to Br)", "isotope": "35Cl", "quadrupole_coupling_size_MHz": 39.7, "highest_NQR_line_MHz": 22.6}}}, "structure": {"cell": {"a": 6.146, "b": 6.155, "c": 7.194, "alpha": 89.15, "beta": 86.91, "gamma": 59.92}, "sites": [["Tc", "1a", 0, 0, 0], ["H", "1a", 0.5011, 0.0166, 0.0292], ["Br", "1a", 0.8277, 0.3262, 0.504], ["Cl", "1a", 0.0105, 0.7125, 0.802], ["Cl", "1a", 0.2544, 0.7221, 0.2095], ["Cl", "1a", 0.3276, 0.015, 0.8346], ["Cl", "1a", 0.6339, 0.0211, 0.1794], ["Cl", "1a", 0.683, 0.338, 0.8213], ["Cl", "1a", 0.957, 0.3472, 0.1878]], "relaxed_in": "r²SCAN+rVV10", "starting_structure": "a calculated one from the Alexandria database"}, "ground_state": {"method": "r²SCAN+rVV10", "program": "dft", "energy_above_hull_meV_per_atom": 32, "magnetic_order": "antiferromagnetic"}, "notes_on_the_results": {"notes": ["By Löwdin's projections, Cl4's p orbital along the axis of Vzz holds 1.97 electrons, and the two across it 1.63 each on average; Cl5's p orbital along the axis of Vzz holds 1.51 electrons, and the two across it 1.86 each on average; Cl6's p orbital along the axis of Vzz holds 1.51 electrons, and the two across it 1.86 each on average. These counts move charge from anions to cations, so they compare only between sites with like neighbours, and to about 0.03 electron. In our tests such counts followed large changes of a gradient, but not always those of about 10%.", "Where the asymmetry is near 1, Vzz's sign and axis say little.", "The remaining notes are on the crystal's structure and ground state.", "The crystal's relaxation moved far from the starting structure."]}, "run_times": {"this_property": ["r²SCAN+rVV10 single point with electric field gradients (18 atoms, 90 k-points, spin-polarised): 63 s on 16 vCPUs (Intel Xeon).", "r²SCAN+rVV10 single point (18 atoms, 90 k-points, spin-polarised): 69 s on 16 vCPUs (Intel Xeon).", "Together these used 35 vCPU-minutes."]}}